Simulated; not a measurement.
{"formula": "NaBeCrSe3", "space_group": "Cmcm", "property": "electric field gradients and quadrupole couplings", "method": {"name": "r²SCAN", "program": "dft", "known_error": "In our tests on 74 crystals, none a known magnet or with a U, 83 quadrupole couplings lay typically 10% from the measured ones, but small ones can be far off, and in four salts with nearly degenerate d orbitals Fe's Mössbauer splittings were mostly 1.6 to 3 times too large."}, "notes": ["The gradients are for atoms at rest. Vzz is the tensor's principal value of largest size. A coupling is the size of eQVzz/h, for the isotope's tabulated quadrupole moment Q (Stone, IAEA, INDC(NDS)-0833, 2021). A site's number counts its element's sites in the structure's order.", "The gradients are those of the magnetic state, whose order, uneven filling of the orbitals or slight distortion can give a site a gradient or an asymmetry that the structure's symmetry forbids. Where it makes a site's atoms differ, the largest is given. An NQR line leaves out the hyperfine field of that order, which would split it.", "The remaining notes are on the crystal's structure and ground state.", "r²SCAN can choose the wrong magnetic order, or give one to a crystal that really has none."], "caution": "Some of these results are doubtful; see the notes after them.", "structure": {"cell": {"a": 3.695, "b": 13.374, "c": 9.804}, "sites": [["Na", "4c", 0, 0.25, 0.25], ["Be", "4c", 0, 0.5331, 0.25], ["Cr", "4a", 0, 0, 0], ["Se", "4c", 0, 0.9314, 0.25], ["Se", "8f", 0, 0.3768, 0.5618]], "relaxed_in": "r²SCAN", "starting_structure": "a calculated one from the Open Quantum Materials Database"}, "values": {"sites": {"Na": {"Vzz_1e21_V_per_m2": 0.177, "asymmetry": 0.04, "Vzz_axis": "along c", "isotope": "23Na", "quadrupole_coupling_size_MHz": 0.446, "highest_NQR_line_MHz": 0.223}, "Be": {"Vzz_1e21_V_per_m2": 0.21, "asymmetry": 0.98, "isotope": "9Be", "quadrupole_coupling_size_MHz": 0.267, "highest_NQR_line_MHz": 0.153}, "Cr": {"Vzz_1e21_V_per_m2": 3.7, "asymmetry": 0.29, "isotope": "53Cr", "quadrupole_coupling_size_MHz": 13.4, "highest_NQR_line_MHz": 6.81}, "Se1": {"Vzz_1e21_V_per_m2": 9.58, "asymmetry": 0.38}, "Se2": {"Vzz_1e21_V_per_m2": -3.92, "asymmetry": 0.96}}}, "ground_state": {"method": "r²SCAN", "program": "dft", "energy_above_hull_meV_per_atom": 64, "magnetic_order": "antiferromagnetic"}, "notes_on_the_results": {"notes": ["Where the asymmetry is near 1, Vzz's sign and axis say little.", "The remaining notes are on the crystal's structure and ground state.", "Without a U, the gap in r²SCAN of a compound with moments on an open d shell can be several times too narrow."]}, "run_times": {"this_property": ["r²SCAN single point with electric field gradients (12 atoms, 160 k-points, spin-polarised): 40 s on 16 vCPUs (Intel Xeon)."]}}